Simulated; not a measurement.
{"film": "amorphous In–Ga–Zn oxide (In:Ga:Zn = 2:1:1)", "defect": "one added H", "series": "Added H atoms in amorphous In–Ga–Zn oxide (In:Ga:Zn = 2:1:1), from site to site", "method": "Plane-wave PAW DFT in our DFT code, at the one k-point (¼, ¼, ¼) and at the film's own fixed lattice. r²SCAN found the structures, with the middle of a smooth cutoff at 330 eV in the searches and then at 540 eV. HSE06, DD-PBE0 and HISS are single points at those structures, at 510 eV. DD-PBE0 has 1/ε∞ = 0.267 of exact exchange, by the film's calculated ε∞, and HISS is a double range-separated hybrid. An even number of electrons was relaxed without spin, and then tested for a lower magnetic state in r²SCAN, but in the hybrids only at saddles with a narrow gap. \"HSE06, relaxed\" is no single point, but has each structure converged again in HSE06. At each charge DFT relaxed starting structures about the site, and for a full shell that stayed there a learned potential proposed more. The lowest form at the site was taken, which needn't be the lowest in the cell. Where hops were searched, it then settled, step by step, into any lower minimum that it reaches with its electrons kept, either over less than 0.2 eV or, if that minimum is no hop away, by a way no higher than its lowest hop. Values are for the settled form unless they say otherwise. H was searched throughout one sphere, of radius 3.5 Å about an O, so its forms lie at different places. At +1 it's a hydroxyl. At −1 it was searched as H⁻ on metal, and separately as a hydroxyl beside two electrons that metals trap within 4.2 Å of the H, and a level takes the lower of those in each method unless it says otherwise. That second search mostly began by drawing two metals together as the O between them made way. It had no learned potential, hops or settling, so how fast its form arises is unknown, and charge 0 wasn't started from it. A formation energy has the Fermi level at the conduction edge, counts O from ½O₂ and H from ½H₂ at rest, and has Kumagai and Oba's correction for a charge's images. A level (q/q′) is the Fermi level at which those charges tie. Levels are counted from the same method's conduction edge in the perfect cell, with its atoms at rest, so a negative one is in the gap and a positive one in the band. That edge is at Γ, from a 2×2×2 mesh. Electrons that spread over more than a quarter of the atoms are the band's, and give no value. Atoms' shares and charges, lengths and harmonic wavenumbers are r²SCAN's. A free energy adds the ideal gas and three modes for each atom that comes or goes, and no other change in the film's vibrations or edges. To see whether the glass itself had relaxed, each full shell's form was undone, with any missing O put back in the best of up to 25 holes. A form one hop away wasn't, and may include such a gain. It's the end of one of the lowest few hops, and others may end lower. In, Ga and Zn count as bonded to O within 2.65, 2.35 and 2.5 Å, and to H within 2.45, 2.2 and 2.25. A bond to O is broken or made if it passes that by 0.15 Å on both sides. Coordinates are in Å from the O, the vacant site, the H or the middle of two H.", "film's_making": "The film is modelled by 8 cubic, periodic and stoichiometric cells of 171 atoms, with no surface and no hydrogen of their own. A learned potential cooled each from a melt, at 10 K/ps from 1,900 to 700 K, at no pressure. r²SCAN relaxed the cells to zero pressure, though a cube keeps a shear stress of about 1 GPa, and aged them: it put a vacancy (neutral, and +2) or a proton at each O, or a hydride beside each metal atom, relaxed, undid that and relaxed again, and kept any form that was over 0.04 eV lower with no O–O or metal–metal bond. A wider search can still find lower ones. A sputtered or ALD film isn't made so, and its structure may differ.", "known_errors": "At 34 sites r²SCAN's search was repeated with twice the effort and another seed. Of their 60 forms, 49 kept their energy within 0.05 eV. Seven came out lower, by up to 0.4 eV (about 30% of r²SCAN's gap), and four higher, by up to 0.75. Forms in five compositions were relaxed again in cells eight times as large, in r²SCAN at the lower cutoff and with no new search. Some bare vacancies then gave their electrons to the band, and fell by 0.4 to 1.5 eV (30% of r²SCAN's gap or more), so the small cell can hold forms that a film wouldn't. They were all three neutral ones whose filled level lay within 0.3 eV of the conduction edge, three of 13 from there to 0.7, and seven of nine at +1 within 0.6, but none of 13 deeper forms. With electrons kept at the defect, 39 levels moved by 0.05 eV (root mean square; 4% of that gap), and 81 formation energies by 0.06, but 20 others, in which more than five atoms move over 0.5 Å, by 0.18 (15%). At the same structures, 16 r²SCAN levels differed in VASP by 0.04 eV, and 40 formation energies by 0.07 (root mean squares; 3 and 5% of the gap). From each method's conduction edge, 29 levels lay on average 0.57 eV higher in r²SCAN than in the RPA with G₀W₀'s edge, and 0.40 higher in HSE06 (19 and 14% of G₀W₀'s gap). DD-PBE0's and HISS's differed from the RPA's by 2 and 5% of it (root mean squares), though their gaps are 17% wider. Those tests were made before the hydroxyl was searched at −1. With about twice the starts its energy stayed within 0.05 eV at 17 of 24 sites, fell at six, by up to 0.3 eV (about 25% of r²SCAN's gap), and rose at one, by 0.4. A site then also starts from the whole cell's other minima, which lowered about one in eight, by a median of 0.3 eV and up to 1.2. Others may be missed by as much. In cells eight times as large, 20 forms with two electrons trapped beside one H were relaxed again too. Five of the nine whose filled level lay over r²SCAN's conduction edge or within 0.3 eV of it gave them to the band, but none of 11 deeper ones. With their electrons kept, their levels moved by 0.05 eV (root mean square; 3% of r²SCAN's gap). With the hydroxyl, 13 r²SCAN levels differed in VASP by 0.02 eV (2% of the gap), and 11 lay on average 0.57 eV over the RPA's, HSE06's 0.36 over, DD-PBE0's 0.04 under and HISS's 0.06 over (19, 12, 1 and 2% of G₀W₀'s gap). The correction for images puts its whole charge at the H, which by a model of two point charges lowers its level by about 0.02 eV.", "lab_check": "We found no measured thermodynamic level or formation energy of this defect in an amorphous film, so those and their trends with composition are unchecked. r²SCAN and HSE06 make H a shallow donor in crystalline ZnO, In₂O₃ and β-Ga₂O₃, as H or muonium is observed to be, while DD-PBE0 and HISS put its (+1/−1) level 0.3 eV under β-Ga₂O₃'s conduction edge. In dense amorphous InGaZnO₄ each method makes the lowest H⁺ stabler than the lowest H⁻ up to the conduction edge, in all eight cells, and in HSE06 no neutral atom was stable at any of 58 sites, as measured carriers and muons imply. A hydroxyl beside two trapped electrons, which was searched after that check, is stabler than the cell's lowest H⁺ at the edge in one of them in DD-PBE0 and HISS, and in none in r²SCAN or HSE06. With no bar set, H⁻'s filled level there (at the 50 or so sites where it stood out from the valence band) was on average 27% shallower in HSE06 than a measured state that grows with H but may be OH's, and 3 to 6% deeper in HISS and DD-PBE0. Five of hydrogen's harmonic wavenumbers in crystalline ZnO and In₂O₃ were 5.3% from measured ones in r²SCAN (root mean square, with the stretches' anharmonicity taken out), which just misses our bar of 5%. HSE06's gap of amorphous InGaZnO₄ is 21% under measured ones, and DD-PBE0's and HISS's are 8 to 9% over.", "cell": {"atoms": "In36 Ga18 Zn18 O99", "side_Å": 13.07, "film's_density_g/cm³": 6.1}, "site": "cell 1, site 106, an O that was chosen at random, apart from its cell's others", "cell's_gap_eV": {"r²SCAN": 1.39, "HSE06": 2.46, "DD-PBE0": 3.31, "HISS": 3.38, "HSE06, relaxed": 2.52}, "calculated_static_permittivity_in_the_correction": 13.8, "charges": [{"charge": "+1", "starting_structures": "57, of which 15 went to another place or bonding", "hydrogen_is": "a hydroxyl", "hydrogen": [{"nearest_O_Å": 0.97, "next_O_Å": 2.39, "between_those_O_Å": 2.82, "nearest_O's_metals": "In at 2.20 Å (5 O), In at 2.27 Å (6 O), In at 2.42 Å (6 O)", "Bader_charge_e": 0.57}], "from_the_chosen_site_Å": 4.48, "film's_change": {"furthest_move": "O by 0.23 Å"}, "atoms_within_3.5_Å_xyz": "H 0.00 0.00 0.00; O -0.73 0.19 -0.61; O -0.95 -0.10 2.19; In -2.51 -0.24 0.73; In -0.86 2.51 0.07; In 0.10 0.21 -2.64; O 1.18 2.37 0.30; Zn 1.99 -1.96 0.55; O 0.24 2.27 -2.08; Ga -0.72 -1.96 2.44; O 1.02 -2.33 2.06; O 3.18 -0.86 -0.28; O -2.15 -2.29 1.31", "H's_wavenumbers_cm⁻¹": [3682, 882, 642], "formation_energy_eV": {"r²SCAN": -0.77, "HSE06": -0.55, "DD-PBE0": -0.19, "HISS": -0.2, "HSE06, relaxed": -0.51}, "of_which_the_images'_correction_in_r²SCAN_eV": 0.11}, {"charge": "0", "searched_without": "any start from the hydroxyl beside trapped electrons, which with one electron may be a form too, and the lowest", "starting_structures": "2, of which 1 trapped their charge elsewhere in the film and 1 gave electrons to the conduction band", "no_form": "r²SCAN found none here, and the hybrids weren't tried."}, {"charge": "−1", "searched_as": "H⁻ on metal", "starting_structures": "45, of which 7 went to another place or bonding and 10 gave electrons to the conduction band", "hydrogen_is": "H on metal", "hydrogen": [{"nearest_O_Å": 2.595, "its_metals": "In at 1.75 Å (3 O), In at 2.13 Å (5 O)", "Bader_charge_e": -0.41}], "from_the_chosen_site_Å": 2.44, "film's_change": {"furthest_move": "O by 1.75 Å", "move_over_0.5_Å": "4 O", "bonds_broken": "3 In–O", "bonds_made": "2 In–O"}, "atoms_within_3.5_Å_xyz": "H 0.00 0.00 0.00; In 1.74 -0.02 0.16; In -1.12 1.72 -0.58; Zn -2.01 -1.26 -0.62; O -1.48 -1.78 1.17; O -1.83 0.27 -1.88; O -2.22 1.08 1.09; O 0.18 0.30 2.94; O 0.59 2.12 -1.99; O 2.49 -0.09 -1.74; O 2.26 1.91 0.76; O -0.16 3.07 0.70; O 2.42 -1.26 1.62; In -1.82 -0.33 2.67; In 0.64 2.27 2.45; Ga 1.38 0.66 -3.05; O -1.23 -2.52 -1.98", "H's_wavenumbers_cm⁻¹": [1755, 740, 531], "formation_energy_eV": {"r²SCAN": 1.21, "HSE06": 1.11, "DD-PBE0": 0.73, "HISS": 0.72, "HSE06, relaxed": 1.1}, "of_which_the_images'_correction_in_r²SCAN_eV": 0.08, "to_add_for_a_free_energy_eV": {"for its H, against 0.05 bar of H₂": {"100 °C": 0.3}}}, {"charge": "−1", "searched_as": "a hydroxyl beside two trapped electrons", "starting_structures": "98, of which 56 gave electrons to the conduction band, 4 went to another place or bonding and 3 trapped their charge elsewhere in the film", "hydrogen_is": "a hydroxyl", "hydrogen": [{"nearest_O_Å": 1.005, "next_O_Å": 1.66, "between_those_O_Å": 2.64, "nearest_O's_metals": "In at 2.13 Å (5 O), In at 2.13 Å (6 O), In at 2.53 Å (3 O)", "Bader_charge_e": 0.62}], "trapped_electrons": {"of_the_highest_filled_level": "In with 3 O has 27% (and gains 0.80 e), Zn with 3 O has 13% (and gains 0.21 e)", "closest_of_those_metals": "In–Zn at 2.60 Å, against 4.09 in the perfect film"}, "from_the_chosen_site_Å": 2.96, "film's_change": {"furthest_move": "In by 1.30 Å", "move_over_0.5_Å": "1 In, 4 O and 2 Zn", "bonds_broken": "3 In–O", "bonds_made": "2 In–O and 1 Zn–O"}, "atoms_within_3.5_Å_xyz": "H 0.00 0.00 0.00; O 0.61 -0.31 0.74; O -1.24 0.67 -0.87; In 1.44 1.53 1.45; In -0.61 -1.26 2.20; Ga -2.52 -0.61 -0.50; O -1.85 -1.93 0.60; O 2.41 1.32 -0.56; O -1.75 0.74 2.15; In -1.88 2.24 0.42; O 0.16 2.91 0.55; In 2.77 -1.33 -0.10; Zn -1.61 1.24 -2.73", "H's_wavenumbers_cm⁻¹": [2949, 1178, 1018], "trapped_electrons'_Kohn–Sham_level_eV": {"r²SCAN": 0.07, "HSE06": -0.4, "DD-PBE0": -1.14, "HISS": -0.77, "HSE06, relaxed": -0.62}, "formation_energy_eV": {"r²SCAN": 0.38, "HSE06": 0.14, "DD-PBE0": -0.23, "HISS": -0.2, "HSE06, relaxed": 0.09}, "of_which_the_images'_correction_in_r²SCAN_eV": 0.08, "relaxed_at_+1,_in_r²SCAN_at_the_lower_cutoff": {"over_the_form_given_at_+1_eV": 0.4, "film's_furthest_atom_from_its_first_place_Å": 1.13}}], "level_(+1/−1)_from_the_conduction_edge_eV": {"r²SCAN": 0.58, "HSE06": 0.34, "DD-PBE0": -0.02, "HISS": 0.0, "HSE06, relaxed": 0.3}, "that_level_with_each_form_at_−1_eV": {"searched as H⁻ on metal": {"r²SCAN": 0.99, "HSE06": 0.83, "DD-PBE0": 0.46, "HISS": 0.46, "HSE06, relaxed": 0.8}, "searched as a hydroxyl beside two trapped electrons": {"r²SCAN": 0.58, "HSE06": 0.34, "DD-PBE0": -0.02, "HISS": 0.0, "HSE06, relaxed": 0.3}}, "stable_charge_at_the_conduction_edge,_before_any_hop": {"r²SCAN": "+1", "HSE06": "+1", "DD-PBE0": "−1", "HISS": "−1", "HSE06, relaxed": "+1"}, "those_methods_agree_on_it": false, "notes": ["At charge +1, it settled outside the places or the bonding that were searched, and the values are for where it went.", "In the first form at −1, the film doesn't go back once the defect is undone, but in r²SCAN stays 0.72 eV over where it began.", "In the second form at −1, in r²SCAN, the highest filled level lies over the conduction edge or within 0.3 eV of it, so in a larger cell the band may take its electrons.", "In the second form at −1, the film doesn't go back once the defect is undone, but in r²SCAN stays 0.12 eV over where it began."], "note_on_the_runs": "A run of rough relaxations has up to four, with the time of all and the steps of the longest.", "run_times": ["rough r²SCAN relaxations of a search, in our DFT code, 33 runs (171 to 172 atoms): 64 to 631 s each on 8 vCPUs (AMD EPYC).", "relaxations with a learned potential, and not DFT, 2 runs (172 atoms): 7 to 9 s each on one shared H100.", "r²SCAN relaxation and single point, in our DFT code, 5 runs (171 to 172 atoms): 199 to 325 s each on 8 vCPUs (AMD EPYC).", "single points in HSE06, DD-PBE0, HISS, with the search for lower states, in our DFT code, 3 runs (171 to 172 atoms): 39 to 48 s each on one H200.", "HSE06 relaxation and single point, in our DFT code, 3 runs (171 to 172 atoms): 24 to 29 s each on one H200.", "r²SCAN force constants by finite differences, in our DFT code, 3 runs (172 atoms): 249 to 1,131 s each on 8 vCPUs (AMD EPYC, Intel Xeon).", "the molecule H₂ in each method, in our DFT code (2 atoms): 179 s on 8 vCPUs (AMD EPYC).", "rough r²SCAN relaxations of a search, in our DFT code, 27 runs (171 to 172 atoms): 180 to 3,558 s each on 4 vCPUs (AMD EPYC, Intel Xeon).", "single points in HSE06, DD-PBE0, HISS, with the search for lower states, in our DFT code (172 atoms): 51 s on one H100.", "HSE06 relaxation and single point, in our DFT code (172 atoms): 24 s on one H100.", "r²SCAN relaxation and single point, in our DFT code (171 atoms): 13 s on one H200.", "single points in r²SCAN, HSE06, DD-PBE0, HISS, with the search for lower states, in our DFT code (171 atoms): 138 s on one H200.", "single points in HSE06, with the search for lower states, in our DFT code (171 atoms): 36 s on one H200."]}